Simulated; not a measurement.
{"title": "Infrared bands of the groups that end α-quartz SiO₂(0001) with 9.7 geminal silanols per nm²", "sort": "a face's ending", "surface": "α-quartz SiO₂(0001) with 9.7 geminal silanols per nm²", "series": [{"series": "faces that are ended with OH", "what_changes": "the surface", "here": "α-quartz SiO₂(0001) with 9.7 geminal silanols per nm²"}], "method": {"structures": "The slab was cut from the bulk crystal, with five planes of Si. Its lowest layers are held at the bulk's places, and their cut bonds are capped with OH. Its top was annealed with the learned potential PET-MAD-S 1.6, and r²SCAN+rVV10 then chose among several forms. r²SCAN+rVV10 in our DFT code relaxed the slab. The periodic cell is 12.88 by 12.88 Å at 120°, with about 10 Å of vacuum along z. For this record each method relaxed all but the 56 held atoms again, in that same cell, by our quasi-Newton optimiser on VASP's forces, to 0.015 eV/Å unless a doubt says otherwise.", "dft": "Plane-wave PAW DFT in VASP 6.6.1, with a cutoff of 520 eV, the Γ point alone, Gaussian smearing of 0.01 eV, a dipole correction, and no spin unless a note says so. A value is r²SCAN+rVV10's unless it names another method.", "vibrations": "Each method's force constants are from central differences of its forces, at ±0.03 Å, or ±0.015 Å for an H on C, N, O, F or another H. Only the atoms whose positions are listed move: the top's ending groups, and usually the atoms that hold them. The others are held in place, and atoms that a translation of the slab relates share their constants.", "bands": "A band gathers nearby modes with one assignment, and gives their summed intensity and their mean wavenumber, weighted by the intensities of r²SCAN+rVV10's modes. Another method's modes, and those with every moving H replaced by D, are matched by overlap, and left out where that is poor. Modes under 300 cm⁻¹ aren't given, nor the slab's own, nor most that are dark because like groups move out of phase. A band's coupling is the kinetic energy that the held neighbours would have as free masses, as a share of its own. It's stated from 4%, where the band is less sure, and the band is left out from 8%, or from 30% for a ligand's own motion. Some that are given still lie among the slab's own phonons, and would mix with them.", "assignments": "Our code makes the assignments, by each bond's share of the potential energy and the bends' kinetic energies. Shares are rough for bends, and for bonds in a ring or a bridge, so a name with a share under half is unsure too. “On” lists a group's bonded neighbours, and a dash says nothing of a bond's order. A skeletal bend changes the directions of the named atom's bonds to heavy atoms. Its share is scaled down above 1100 cm⁻¹, where such motion is mostly recoil. A group is called hydrogen-bonded if its H points towards a C, N, O or F within 2.2 Å, and weakly so within 2.6 Å. Those limits are 2.3 and 2.9 Å for a heavier chalcogen or halogen, and 1.8 and 2.05 Å for a hydride. A force constant is the Cartesian one between the bond's two atoms, along the bond, and not a valence one.", "intensities": "An intensity is the usual double-harmonic one, per mole of cells, for only the named directions of the field. The normal one is from the slope of the whole cell's dipole, so it includes the slab's screening, and is that for a field in the vacuum. The in-plane one sums both directions, from PBEsol's Born charges by perturbation theory, with no dipole correction. These are rough on so few k-points, and what their sum misses zero by is taken off the slab's own heavy atoms. ", "anharmonicity": "“With anharmonicity” is an estimate for stretches of H, which takes each bond as a Morse oscillator whose exponent is from DFT's forces at ±0.06 Å, with one exponent for all of a carbon's H. It's rough for hydrogen-bonded groups."}, "known_errors": ["Against 27 measured bands of groups on oxides and nitrides, mostly as powders or films, r²SCAN+rVV10's wavenumbers (with anharmonicity for stretches of H, and otherwise harmonic) are a median 1.5% off, or 27 cm⁻¹, with 11 too high. 25 are within 6%, and the worst is 9% off. Of 24 differences of 20 cm⁻¹ or more between like bands, 19 have the right sign, and their median error is 60%. 2 more measured bands couldn't be matched with a calculated one. 1 hadn't finished, and couldn't turn the verdict. That missed our marks, which were a median of 2.5%, nine in ten within 6%, four signs in five, and differences to 50%.", "Intensities weren't checked on surfaces. In 21 measured bands of 8 small gases, r²SCAN+rVV10's are a median 18% off, and lie between 0.7 and 1.6 times the measured ones, which are themselves unsure by 10 to 20%.", "On 10 structures, letting one more shell of atoms move moved the bands above 1200 cm⁻¹ by a median of under 0.1% (at most 0.9%), and moved or split the lower ones by a median 0.7% (at most 7.4%). The former's intensities of over 10 km/mol changed by a median of under 1% (at most 87%).", "On 10 structures, a cutoff of 800 eV with finer grids (or on a metal a finer k-mesh and semicore shells) moved the bands above 1200 cm⁻¹ by a median 0.4% (at most 0.9%), and moved or split the lower ones by a median 0.2% (at most 2.1%). The former's intensities of over 10 km/mol changed by a median 3% (at most 25%).", "Wavenumbers are unscaled, and are for this one structure at rest, with its periodic images moving in phase. Overtones, Fermi resonances, line widths, temperature, other conformers and sites, and coupling to groups that are held are all left out."], "on_this_surface": {"moving_atoms": "Si₇H₁₄O₁₄", "modes_given": "26 of 105", "bands": [{"assignment": "O–H stretch of hydrogen-bonded OH on Si", "at": "O120 O121 O122 O123 O124 O125 O126", "modes": 7, "harmonic_per_cm": {"r²SCAN+rVV10": 3563, "rev-vdW-DF2": 3402, "PBEsol": 3377}, "range_per_cm": [3563, 3583], "with_anharmonicity_per_cm": 3344, "harmonic_with_D_per_cm": 2596, "normal_intensity_km_per_mol": {"r²SCAN+rVV10": 0.7, "rev-vdW-DF2": 1.1, "PBEsol": 0.1}, "in_plane_intensity_km_per_mol": {"PBEsol": 6600}, "bond_Å": {"r²SCAN+rVV10": 0.975, "rev-vdW-DF2": 0.988, "PBEsol": 0.991}, "force_constant_eV_per_Å2": 44.0, "hydrogen_bond": "2.03 Å from H to O"}, {"assignment": "O–H stretch of hydrogen-bonded OH on Si", "at": "O134 O135 O136 O137 O138 O139 O140", "modes": 7, "harmonic_per_cm": {"r²SCAN+rVV10": 3401, "rev-vdW-DF2": 3240, "PBEsol": 3134}, "range_per_cm": [3401, 3441], "with_anharmonicity_per_cm": 3154, "harmonic_with_D_per_cm": 2484, "normal_intensity_km_per_mol": {"r²SCAN+rVV10": 43, "rev-vdW-DF2": 41, "PBEsol": 30}, "in_plane_intensity_km_per_mol": {"PBEsol": 15000}, "bond_Å": {"r²SCAN+rVV10": 0.979, "rev-vdW-DF2": 0.992, "PBEsol": 1.0}, "force_constant_eV_per_Å2": 41.3, "hydrogen_bond": "1.80 Å from H to O"}, {"assignment": "bend of OH on Si", "at": "O120 O121 O122 O123 O124 O125 O126 O134 O135 O136 O137 O138 O139 O140", "modes": 7, "harmonic_per_cm": {"r²SCAN+rVV10": 1074, "rev-vdW-DF2": 1076, "PBEsol": 1098}, "range_per_cm": [1062, 1097], "harmonic_with_D_per_cm": 791, "normal_intensity_km_per_mol": {"r²SCAN+rVV10": 26, "rev-vdW-DF2": 15, "PBEsol": 4.1}, "in_plane_intensity_km_per_mol": {"PBEsol": 1000}}, {"assignment": "bend of OH on Si", "at": "O120 O121 O122 O123 O124 O125 O126 O134 O135 O136 O137 O138 O139 O140", "modes": 3, "harmonic_per_cm": {"r²SCAN+rVV10": 1003, "rev-vdW-DF2": 997, "PBEsol": 1001}, "range_per_cm": [1003, 1016], "normal_intensity_km_per_mol": {"r²SCAN+rVV10": 190, "rev-vdW-DF2": 180, "PBEsol": 180}, "in_plane_intensity_km_per_mol": {"PBEsol": 530}}, {"assignment": "Si–O stretch of OH on Si", "at": "O134 O135 O136 O137 O138 O139 O140", "modes": 1, "harmonic_per_cm": {"r²SCAN+rVV10": 949, "rev-vdW-DF2": 922, "PBEsol": 937}, "harmonic_with_D_per_cm": 946, "normal_intensity_km_per_mol": {"r²SCAN+rVV10": 200, "rev-vdW-DF2": 180, "PBEsol": 180}, "in_plane_intensity_km_per_mol": {"PBEsol": 2600}, "bond_Å": {"r²SCAN+rVV10": 1.619, "rev-vdW-DF2": 1.632, "PBEsol": 1.628}, "force_constant_eV_per_Å2": 27.2}, {"assignment": "Si–O stretch of OH on Si", "at": "O120 O121 O122 O123 O124 O125 O126", "coupling_percent": 4, "modes": 1, "harmonic_per_cm": {"r²SCAN+rVV10": 905, "rev-vdW-DF2": 873, "PBEsol": 876}, "harmonic_with_D_per_cm": 901, "normal_intensity_km_per_mol": {"r²SCAN+rVV10": 430, "rev-vdW-DF2": 410, "PBEsol": 400}, "in_plane_intensity_km_per_mol": {"PBEsol": 1200}, "bond_Å": {"r²SCAN+rVV10": 1.636, "rev-vdW-DF2": 1.65, "PBEsol": 1.648}, "force_constant_eV_per_Å2": 24.8}], "strongest_left_out_for_their_coupling": ["torsion of OH on Si", "skeletal bend at Si on four O"], "agreement": "rev-vdW-DF2's wavenumbers lie a mean 2.7% below r²SCAN+rVV10's, and it agrees on the order of 7 of 7 pairs of bands 20 to 200 cm⁻¹ apart. PBEsol's wavenumbers lie a mean 2.6% below r²SCAN+rVV10's, and it agrees on the order of 7 of 7 pairs of bands 20 to 200 cm⁻¹ apart.", "positions_Å": "Si85 -3.95 10.46 13.03; Si86 -4.87 15.24 13.03; Si87 0.65 -13.44 13.03; Si88 -0.27 -8.66 13.03; Si89 -1.19 -3.88 13.03; Si90 -2.11 0.90 13.03; Si91 -3.03 5.68 13.03; O120 -4.88 11.35 14.04; O121 -5.79 16.13 14.04; O122 -0.28 -12.55 14.04; O123 -1.20 -7.76 14.04; O124 -2.11 -2.98 14.04; O125 -3.03 1.79 14.04; O126 -3.96 6.57 14.04; H127 -5.83 11.16 14.03; H128 -6.75 15.94 14.03; H129 -1.23 -12.74 14.03; H130 -2.15 -7.96 14.03; H131 -3.07 -3.18 14.03; H132 -3.99 1.60 14.03; H133 -4.91 6.38 14.03; O134 -4.13 13.99 13.75; O135 1.39 -14.69 13.75; O136 0.47 -9.91 13.75; O137 -0.45 -5.13 13.75; O138 -1.37 -0.35 13.75; O139 -2.29 4.43 13.75; O140 -3.21 9.21 13.75; H141 -4.54 13.12 13.93; H142 0.98 -15.56 13.93; H143 0.06 -10.78 13.93; H144 -0.86 -6.00 13.93; H145 -1.78 -1.22 13.94; H146 -2.70 3.56 13.93; H147 -3.62 8.34 13.93"}, "run_times": ["r²SCAN+rVV10 relaxation in VASP, after a rough warm-up in PBEsol (147 atoms): 896 s on 32 vCPUs (Intel Xeon).", "r²SCAN+rVV10 force constants and dipole derivatives by finite differences in VASP, after a rough warm-up in PBEsol, 3 runs (147 atoms): 1,883 to 4,394 s each on 32 vCPUs (AMD EPYC, Intel Xeon).", "rev-vdW-DF2 relaxation in VASP, after a rough warm-up in PBEsol (147 atoms): 1,820 s on 16 vCPUs (AMD EPYC).", "rev-vdW-DF2 force constants and dipole derivatives by finite differences in VASP, after a rough warm-up in PBEsol, 3 runs (147 atoms): 1,099 to 2,073 s each on 16 vCPUs (AMD EPYC).", "PBEsol relaxation in VASP, after a rough warm-up in PBEsol (147 atoms): 1,354 s on 16 vCPUs (AMD EPYC).", "PBEsol force constants and dipole derivatives by finite differences in VASP, after a rough warm-up in PBEsol, 3 runs (147 atoms): 856 to 1,423 s each on 16 vCPUs (AMD EPYC).", "PBEsol Born charges by perturbation theory in VASP, after a rough warm-up in PBEsol (147 atoms): 9,312 s on 16 vCPUs (AMD EPYC)."]}